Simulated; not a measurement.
{"film": "amorphous silicon oxycarbide with 9% C and no H", "guest": "Al", "method": "Plane-wave PAW DFT in our DFT code, at Γ, in fixed periodic cells with one added atom of the guest. Many starts were proposed by a learned potential, and r²SCAN found every structure here, with a cutoff of 330 eV, coarse grids and a held total spin. Energies are single points at those structures, with a free spin and the program's search for lower electronic states, in r²SCAN, r²SCAN+rVV10 and PBEsol at 570 eV, and in HSE06 and DD-PBE0 at 510 eV. (The cutoffs are smooth, and the program's warnings quote their upper ends, 10% higher.) Another method may prefer another site, spin or path than r²SCAN's. DD-PBE0 is PBE0 with 1/ε∞ of exact exchange, here 0.39. A full shell with a wide gap was tested for a magnetic state only in r²SCAN. There is no spin–orbit coupling, and no thermal or zero-point term. A cell's highest filled and lowest empty Kohn–Sham levels are given where they lie at the guest, shifted for its images, which can put them outside the gap.", "cells": "The film is modelled by 5 periodic cells, with no surface, which were chosen from 12 for a low energy and a wide gap. Each was built from chosen groups, with no dangling bond, by Wooten, Winer and Weaire's bond switching on our own rough springs, at a chosen 2.3 g/cm³, so its chemistry is assumed, and a deposited film has more defects. The learned potential PET-MAD-S 1.6 then relaxed each, with or without a brief anneal, and kept whichever of 50 or more local disturbances lowered it, and r²SCAN+rVV10 relaxed it to zero stress. This record uses 3 of them.", "check_against_measurements": "We found no measured energy of solution or charge level to check these against. Ten ions' bonds in silica, two silicate glasses and As₂Se₃ were a mean of 3.7% from those in X-ray absorption, and mostly too long, which missed our mark of 3%. The measured ions have compensating charges nearby, which these lack, and six are in a glass of another composition.", "known_errors": "Cells scatter by a median 0.14 eV, and in 10 trials another seed's first search moved the stablest energy by a mean of 0.15 eV (each about 6% of a typical one), and at worst by 0.65 eV. In cells four times as large, 9 energies at charge +1 moved by a mean of 0.02 eV (about 1%), 16 at +2 by 0.10 eV (2%), and 10 at higher charges by 0.25 eV (5%), and at worst by 0.53 eV. About a tenth of charged sites have a potential that is centred away from the guest, and can be further off. VASP's r²SCAN, at the same structures, differed from 21 energies of solution by a mean of 0.04 eV (1.5%). A search twice as hard found a site over 0.1 eV lower for 16 of 81 charges, and ended that much higher for 3. Real films have rarer and deeper sites, and other defects, than a few small cells do, and their density may differ.", "film_alone": {"atoms_in_a_cell": {"Si": 42, "C": 10, "O": 64}, "density_g_per_cm3": 2.38, "r²SCAN_permittivity_at_Γ_as_a_median_of_three_cells": {"static": 4.67, "optical": 2.57}, "gap_at_Γ_eV": {"r²SCAN": 5.34, "r²SCAN+rVV10": 5.29, "PBEsol": 4.69, "HSE06": 6.15, "DD-PBE0": 8.11}}, "definitions": "An energy of solution is that of moving one atom from its own crystal (fcc Al, relaxed in each semilocal method on a dense mesh), or from the vacuum, to the lowest site found in a cell. Any electrons go to or from the middle of that method's gap. A real contact sets another Fermi level, and each eV higher adds the charge × 1 eV, so a negative energy needn't mean that the metal dissolves. A charge is the whole cell's, and needn't be the guest's oxidation state. Its images are corrected by Kumagai and Oba's scheme. Charges from 0 to +3 were tried. A learned potential relaxed over 100 starts in a cell, in its voids and its bonds, and at each charge r²SCAN relaxed the lowest few and some others. The guest replaces no atom, so a slow reaction with the film could end lower. A charge has values only if r²SCAN leaves no loose electron, hole or spin in the film in at least half of the cells, though the film's own bonds may take up or give a pair of electrons. A level under 0 or over the gap lies in a band. Two of the film's atoms count as bonded up to 0.33 Å over their covalent radii's sum, unless both are Si, Ge, B or P and they share two or more N, O or C neighbours. A bond is listed as broken or made only if their distance also changes by over 0.5 Å, and a metal's contacts with metals, Si or Ge aren't listed.", "stablest_charge_at_mid-gap": {"r²SCAN": "+1", "r²SCAN+rVV10": "+1", "PBEsol": "+1", "HSE06": "+1", "DD-PBE0": "+1"}, "its_mean_energy_of_solution_eV": {"from_its_crystal": {"r²SCAN": 0.16, "r²SCAN+rVV10": 0.09, "PBEsol": 0.25}, "from_the_free_atom": {"r²SCAN": -3.43, "r²SCAN+rVV10": -3.65, "PBEsol": -3.55, "HSE06": -3.38, "DD-PBE0": -3.52}}, "references'_moments_μB": {"the_free_atom": 1.0}, "mean_charge_levels_over_the_valence_edge_eV": {"r²SCAN": {"+3/+1": 1.18, "+1/0": 3.18}, "r²SCAN+rVV10": {"+3/+1": 1.18, "+1/0": 3.18}, "PBEsol": {"+3/+1": 1.04, "+1/0": 3.07}, "HSE06": {"+3/+1": 1.74, "+1/0": 3.83}, "DD-PBE0": {"+3/+1": 2.82, "+1/0": 4.88}}, "methods_agree_on": {"the_stablest_charge": true, "the_sign_from_its_crystal": true, "the_sign_from_the_free_atom": true}, "by_charge": {"0": {"mean_from_its_crystal_eV": {"r²SCAN": 0.67, "r²SCAN+rVV10": 0.63, "PBEsol": 0.98}, "mean_from_the_free_atom_eV": {"r²SCAN": -2.92, "r²SCAN+rVV10": -3.11, "PBEsol": -2.83, "HSE06": -2.62, "DD-PBE0": -2.69}, "r²SCAN_lowest_sites": {"cell 1": {"from_its_crystal_eV": 0.81, "film's_bonds_changed": {"broken": {"Si–O": 1}}, "neighbours_Å": "O 1.74, O 2.27, Si 2.50", "guest's_Bader_charge_e": 1.6, "cell's_moment_μB": 1.0, "guest's_Hirshfeld_moment_μB": 0.63, "highest_filled_level": {"over_the_film's_valence_edge_eV": 2.66, "share_on_the_guest": 0.56}, "lowest_empty_level": {"over_the_film's_valence_edge_eV": 4.59, "share_on_the_guest": 0.51}, "atoms_within_3.6_Å_of_the_guest_xyz": "O 1.37 0.78 0.73; O -0.98 1.41 -1.48; Si -1.41 -0.12 2.05; Si 2.16 0.52 2.12; O -2.20 2.43 0.49; Si -1.40 2.92 -0.83; Si -1.82 0.68 -2.74; O -2.98 -0.41 1.76; O -1.00 -1.38 3.05; O 1.11 0.43 3.38"}, "cell 2": {"from_its_crystal_eV": 1.02, "film's_bonds_changed": {"broken": {"Si–C": 1, "Si–O": 2}}, "neighbours_Å": "O 1.71, O 1.73, O 1.87, C 1.98", "guest's_Bader_charge_e": 2.54, "cell's_moment_μB": 1.0, "guest's_Hirshfeld_moment_μB": 0.02, "highest_filled_level": {"over_the_film's_valence_edge_eV": 2.74, "share_on_the_guest": 0.02}, "lowest_empty_level": {"over_the_film's_valence_edge_eV": 4.49, "share_on_the_guest": 0.02}, "atoms_within_3.6_Å_of_the_guest_xyz": "O -1.31 -1.08 0.21; O 1.52 -0.62 0.55; O 0.03 1.43 1.20; C -0.25 0.71 -1.83; Si -1.91 1.48 -1.67; Si -0.27 -0.82 -2.84; Si 1.60 1.34 2.13; Si 2.05 -2.16 0.44; O -1.75 2.45 -0.36; Si -2.90 -0.93 0.13; O 0.71 -2.97 0.05; Si -0.81 2.83 0.84; O 2.01 2.09 -1.23; Si 0.93 1.97 -2.42; C -3.35 0.41 -1.16"}, "cell 3": {"from_its_crystal_eV": 0.18, "film's_bonds_changed": {"broken": {"Si–O": 5}, "made": {"Si–O": 2, "Si–Si": 1}}, "neighbours_Å": "O 1.69, O 1.70, O 1.72, O 2.06", "cell's_moment_μB": 1.0, "guest's_Hirshfeld_moment_μB": 0.01, "highest_filled_level": {"over_the_film's_valence_edge_eV": 2.47, "share_on_the_guest": 0.01}, "lowest_empty_level": {"over_the_film's_valence_edge_eV": 4.55, "share_on_the_guest": 0.01}, "atoms_within_3.6_Å_of_the_guest_xyz": "O 0.64 -0.13 -1.55; O 1.13 -0.59 1.13; O -1.66 -0.37 -0.20; O -0.30 1.85 0.84; O 1.72 2.06 -0.63; Si -2.40 0.27 -1.48; Si 1.28 2.51 0.85; Si 2.34 0.03 1.94; O -1.48 1.44 -2.25; Si 1.17 0.33 -2.96; O 2.19 1.68 1.86; Si -1.61 2.45 1.76"}}}, "+1": {"mean_from_its_crystal_eV": {"r²SCAN": 0.16, "r²SCAN+rVV10": 0.09, "PBEsol": 0.25}, "mean_from_the_free_atom_eV": {"r²SCAN": -3.43, "r²SCAN+rVV10": -3.65, "PBEsol": -3.55, "HSE06": -3.38, "DD-PBE0": -3.52}, "r²SCAN_lowest_sites": {"cell 1": {"from_its_crystal_eV": 0.64, "charge_correction_in_that_eV": 0.31, "film's_bonds_changed": {"broken": {"Si–C": 1, "Si–O": 2}, "made": {"Si–O": 1}}, "neighbours_Å": "O 1.69, O 1.72, O 1.88, C 2.08", "guest's_Bader_charge_e": 2.54, "cell's_moment_μB": 0, "atoms_within_3.6_Å_of_the_guest_xyz": "O -0.70 1.53 -0.18; O -0.65 -1.28 -0.94; O 1.71 0.50 -0.60; C 1.04 -0.73 1.65; Si 2.59 -0.39 0.61; Si -0.92 -2.84 -0.77; Si 1.89 1.37 -2.02; O 0.59 0.98 -2.89; Si 0.13 -2.36 2.04; O -2.86 -0.01 1.44; Si -1.14 3.03 0.10; O -0.41 -3.19 0.75; Si 0.99 0.27 3.25; O -1.36 -1.79 2.72; O -0.50 0.97 3.35; O 2.22 -1.79 -2.14"}, "cell 2": {"from_its_crystal_eV": 0.69, "charge_correction_in_that_eV": 0.41, "film's_bonds_changed": {"broken": {"Si–O": 2}}, "neighbours_Å": "O 1.68, O 1.69, O 1.83, O 1.87", "guest's_Bader_charge_e": 2.59, "cell's_moment_μB": 0, "lowest_empty_level": {"over_the_film's_valence_edge_eV": 2.95, "share_on_the_guest": 0.0}, "atoms_within_3.6_Å_of_the_guest_xyz": "O -0.69 -1.40 0.61; O 1.42 0.89 0.26; O -1.15 1.16 0.84; O -0.08 -0.10 -1.86; O -2.45 0.18 -1.13; Si -2.75 0.82 0.34; Si 2.04 1.97 -0.74; Si -1.74 -0.19 -2.55; Si 1.37 0.01 -2.78; Si -0.84 1.81 2.38; Si -0.94 -2.98 0.82; O 2.21 1.21 -2.17; O 0.30 -0.90 3.32; O 0.63 1.68 2.98; O 2.09 -2.14 1.99; O 1.11 3.30 -0.92"}, "cell 3": {"from_its_crystal_eV": -0.85, "charge_correction_in_that_eV": 0.34, "film's_bonds_changed": {"broken": {"Si–O": 4}, "made": {"Si–O": 2, "Si–Si": 1}}, "neighbours_Å": "O 1.68, O 1.74, O 1.86, O 1.90", "cell's_moment_μB": 0, "atoms_within_3.6_Å_of_the_guest_xyz": "O 1.28 -0.68 0.86; O -1.67 -0.32 -0.39; O 0.26 -0.21 -1.83; O -0.24 1.73 0.75; Si -1.51 -0.08 -1.98; O 1.66 1.87 -0.82; Si 1.35 2.40 0.68; Si 2.45 -0.07 1.76; O -1.45 1.44 -2.52; O 2.28 1.58 1.68; Si -1.57 2.36 1.65; Si 1.16 0.24 -3.17"}}}, "+2": {"mean_from_its_crystal_eV": {"r²SCAN": 1.85, "r²SCAN+rVV10": 1.73, "PBEsol": 1.92}, "mean_from_the_free_atom_eV": {"r²SCAN": -1.74, "r²SCAN+rVV10": -2.01, "PBEsol": -1.89, "HSE06": -1.77, "DD-PBE0": -2.0}, "r²SCAN_lowest_sites": {"cell 1": {"from_its_crystal_eV": 2.16, "charge_correction_in_that_eV": 1.22, "film's_bonds_changed": {"broken": {"Si–O": 1}, "made": {"Si–O": 1}}, "neighbours_Å": "O 1.71, O 1.95, O 1.97", "guest's_Bader_charge_e": 1.83, "cell's_moment_μB": 1.0, "guest's_Hirshfeld_moment_μB": 0.72, "highest_filled_level": {"over_the_film's_valence_edge_eV": 0.34, "share_on_the_guest": 0.69}, "lowest_empty_level": {"over_the_film's_valence_edge_eV": 2.81, "share_on_the_guest": 0.59}, "atoms_within_3.6_Å_of_the_guest_xyz": "O 0.31 1.58 -0.58; O -0.31 0.02 1.93; O 1.77 -0.25 0.84; Si 1.19 -0.48 2.39; Si -0.39 3.00 -0.35; O 0.69 -1.48 -2.85; O -3.02 1.27 0.34; Si 3.26 -0.81 0.17; O 2.74 -1.59 -1.15; Si -1.49 0.18 3.11; O -1.05 3.12 1.15"}, "cell 2": {"from_its_crystal_eV": 2.44, "charge_correction_in_that_eV": 1.23, "film's_bonds_changed": {"broken": {"Si–O": 1}, "made": {"Si–O": 1}}, "neighbours_Å": "O 1.72, O 1.92, O 1.94", "guest's_Bader_charge_e": 1.82, "cell's_moment_μB": 1.0, "guest's_Hirshfeld_moment_μB": 0.8, "highest_filled_level": {"over_the_film's_valence_edge_eV": -0.08, "share_on_the_guest": 0.76}, "lowest_empty_level": {"over_the_film's_valence_edge_eV": 2.46, "share_on_the_guest": 0.66}, "atoms_within_3.6_Å_of_the_guest_xyz": "O 0.75 0.78 1.34; O -1.84 0.09 0.55; O -0.37 -1.82 0.54; Si -2.00 -1.59 0.97; Si 0.64 1.51 2.75; Si -2.95 1.35 1.12; Si 0.37 -3.13 1.39; O 3.47 0.56 0.76"}, "cell 3": {"from_its_crystal_eV": 0.93, "charge_correction_in_that_eV": 1.19, "film's_bonds_changed": {"broken": {"Si–O": 3}, "made": {"Si–O": 2}}, "neighbours_Å": "O 1.71, O 1.73, O 1.87, O 1.97", "guest's_Bader_charge_e": 2.59, "cell's_moment_μB": 1.0, "guest's_Hirshfeld_moment_μB": 0.03, "highest_filled_level": {"over_the_film's_valence_edge_eV": 0.33, "share_on_the_guest": 0.01}, "lowest_empty_level": {"over_the_film's_valence_edge_eV": 2.61, "share_on_the_guest": 0.06}, "atoms_within_3.6_Å_of_the_guest_xyz": "O 0.84 0.38 1.44; O -0.59 0.37 -1.58; O 0.65 -1.74 -0.11; O -1.68 -0.99 0.26; Si -0.86 -2.46 0.22; Si 1.59 -2.48 -1.30; Si -1.72 0.00 -2.75; Si -3.23 -0.35 -0.26; Si 1.84 0.87 2.64; O -3.39 0.88 0.76; O 0.86 -2.19 -2.71"}}}, "+3": {"mean_from_its_crystal_eV": {"r²SCAN": 3.14, "r²SCAN+rVV10": 3.0, "PBEsol": 2.87}, "mean_from_the_free_atom_eV": {"r²SCAN": -0.45, "r²SCAN+rVV10": -0.74, "PBEsol": -0.93, "HSE06": -0.72, "DD-PBE0": -1.04}, "r²SCAN_lowest_sites": {"cell 1": {"from_its_crystal_eV": 3.33, "charge_correction_in_that_eV": 2.49, "film's_bonds_changed": {"broken": {"Si–O": 2}, "made": {"Si–O": 2}}, "neighbours_Å": "O 1.71, O 1.73, O 1.82, O 1.92", "guest's_Bader_charge_e": 2.59, "cell's_moment_μB": 0, "atoms_within_3.6_Å_of_the_guest_xyz": "O -1.68 -0.25 -0.12; O 1.05 0.46 -1.29; O 0.66 -1.07 1.32; O -0.06 1.89 0.36; Si 0.68 2.03 -1.21; Si -0.46 -1.01 2.64; O -0.45 0.57 2.83; Si -2.71 -0.55 1.09; O -0.73 2.26 -2.08; Si 2.24 -1.54 1.63; O 2.96 -1.21 0.24; O -1.88 -1.52 2.13; Si -1.03 3.18 0.87"}, "cell 2": {"from_its_crystal_eV": 3.71, "charge_correction_in_that_eV": 2.42, "film's_bonds_changed": {"broken": {"Si–O": 2}, "made": {"Si–O": 2}}, "neighbours_Å": "O 1.72, O 1.82, O 1.90, O 1.93, O 1.93", "guest's_Bader_charge_e": 2.6, "cell's_moment_μB": 0, "atoms_within_3.6_Å_of_the_guest_xyz": "O 0.45 1.54 0.65; O -0.68 -1.66 -0.32; O 1.74 -0.68 -0.31; O -1.89 0.24 0.30; O -0.05 0.99 -1.66; Si 0.85 2.17 -0.79; Si -2.22 -1.06 -0.73; Si 2.83 0.60 0.12; O 2.45 1.89 -0.77; O 2.71 0.56 1.71; Si -2.76 1.71 0.28; Si -0.04 -3.28 -0.11; Si -1.14 0.93 -2.96; Si 2.42 -2.19 -0.73; O -1.76 2.92 -0.03; C -2.35 -0.41 -2.47; O 0.92 -1.27 -3.12"}, "cell 3": {"from_its_crystal_eV": 2.39, "charge_correction_in_that_eV": 2.62, "film's_bonds_changed": {"broken": {"Si–O": 1}, "made": {"Si–O": 2}}, "neighbours_Å": "O 1.75, O 1.80, O 1.84, O 1.87", "guest's_Bader_charge_e": 2.59, "cell's_moment_μB": 0, "lowest_empty_level": {"over_the_film's_valence_edge_eV": 2.66, "share_on_the_guest": 0.33}, "atoms_within_3.6_Å_of_the_guest_xyz": "O -0.30 0.86 -1.50; O -0.28 0.68 1.64; O 1.62 0.86 -0.12; O -0.74 -1.53 0.78; Si -0.80 -0.77 2.34; O -2.17 -0.63 -1.36; Si 1.43 1.57 -1.83; Si -1.90 0.80 -2.07; O -1.87 2.50 0.78; Si 0.51 1.84 2.66; Si 2.81 1.47 1.05; O 1.78 0.40 -2.95"}}}}, "notes_on_the_results": {"doubts": ["At charge +1 in cell 2, a site that was lower only by the film's own settling was passed over.", "At charge +2 in cell 2, a site that was lower only by the film's own settling was passed over."]}, "run_times": ["the guest's starting places, by geometry alone, 3 runs: 9 to 10 s each on 4 vCPUs (AMD EPYC).", "relaxations with a learned potential, and not DFT, 24 runs (117 atoms): 6 to 27 s each on one shared H100.", "relaxations at each charge, in r²SCAN at the searches' cutoff, in our DFT code, 3 runs (117 atoms): 965 to 1,493 s each on 8 vCPUs (AMD EPYC, Intel Xeon).", "relaxations at each charge, in r²SCAN at the searches' cutoff, in our DFT code, 3 runs (117 atoms): 702 to 722 s each on 4 vCPUs (AMD EPYC).", "single points in r²SCAN, then r²SCAN+rVV10, then PBEsol, with the search for lower states, in our DFT code, 15 runs (116 to 117 atoms): 46 to 281 s each on 8 vCPUs (AMD EPYC, AMD EPYC 9755, Intel Xeon).", "single points in HSE06, then DD-PBE0, with the search for lower states, in our DFT code, 13 runs (116 to 117 atoms): 15 to 34 s each on one H200.", "relaxations of the film with the guest taken out, in r²SCAN at the searches' cutoff, in our DFT code, 6 runs (116 atoms): 221 to 838 s each on 4 vCPUs (AMD EPYC, Intel Xeon).", "single points in r²SCAN, with the search for lower states, in our DFT code, 3 runs (116 atoms): 61 to 236 s each on 8 vCPUs (AMD EPYC, AMD EPYC 9755, Intel Xeon).", "single points in HSE06, then DD-PBE0, with the search for lower states, in our DFT code, 2 runs (117 atoms): 20 to 24 s each on one H100.", "the free atom in r²SCAN, in our DFT code (1 atoms): 227 s on 8 vCPUs (AMD EPYC).", "the free atom in r²SCAN+rVV10, in our DFT code (1 atoms): 298 s on 8 vCPUs (AMD EPYC).", "the free atom in PBEsol, in our DFT code (1 atoms): 52 s on 8 vCPUs (AMD EPYC).", "the free atom in HSE06, in our DFT code (1 atoms): 107 s on 8 vCPUs (AMD EPYC).", "the free atom in DD-PBE0, in our DFT code (1 atoms): 124 s on 8 vCPUs (AMD EPYC).", "the guest's own crystal, relaxed in r²SCAN, in our DFT code (1 atoms): 9 s on 8 vCPUs (AMD EPYC).", "the guest's own crystal, relaxed in r²SCAN+rVV10, in our DFT code (1 atoms): 8 s on 8 vCPUs (AMD EPYC).", "the guest's own crystal, relaxed in PBEsol, in our DFT code (1 atoms): 6 s on 8 vCPUs (AMD EPYC)."]}